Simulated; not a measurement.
{"formula": "CaAgBiSe3", "space_group": "P2_1/m", "property": "orbital make-up of the electronic states", "method": {"name": "r²SCAN+rVV10, with Löwdin's projections of the states", "program": "our DFT code", "known_error": "In our tests on 61 crystals, our DFT code and VASP agreed within 0.05 eV on a centre and 1 point on a share nine times in ten, but another choice of orbitals often changes a share by 10 to 60% of itself, and typically moves a centre by 0.1 eV, or by 0.3 for an early metal's d and 0.7 for a metal's p."}, "notes": ["Our DFT code projects the states on free atoms' orbitals, made orthogonal by Löwdin's method, and our own script averages over energy, so counts and shares are approximate.", "A shell's centre is the mean energy of the middle 80% of its filled states, over all its element's atoms, and its marks are the means around their 10% and 90% points. Its count includes its share of the bonds, so a formally empty shell has one too.", "Energies are from the valence-band top, and states are counted down to −12 eV, or −17 for Bi 6s, Bi 6p and Se 4p. A shell may have gaps between its marks, so its centre is a mean and needn't be a level. Weight in a distant band can pull a mark far out, and the centre too.", "The shares of the highest filled and the lowest empty state are means over any states that are degenerate with them. Those within 0.3 eV can differ, since a flatter band nearby can outweigh that state.", "The rest of the states lies in shells that aren't named, such as most elements' outer s, or in no orbital, as between the atoms. Most metals' empty p shells aren't projected on, so their neighbours' counts and shares take in part of that weight.", "The empty d shell of Ca is projected on for the shares, and not for the counts.", "The d shell of Ca is wide enough to take in part of the neighbours' states, so its weight in the filled states can be too high.", "These states are calculated without spin–orbit coupling, which would split Bi 6p and Se 4p, and could mix or swap the make-up of the band edges.", "The remaining notes are on the crystal's structure and ground state.", "r²SCAN+rVV10 puts Cu's and Ag's filled d levels too high, so such a compound's gap is typically 0.6 to 1.1 eV too narrow, and can close.", "With spin–orbit coupling a gap in r²SCAN+rVV10 is usually too narrow, so it needn't be nearer the real one than the gap without."], "structure": {"cell": {"a": 8.362, "b": 4.109, "c": 9.124, "beta": 102.5}, "sites": [["Ag", "2e", 0.0887, 0.25, 0.0831], ["Ca", "2e", 0.1868, 0.25, 0.7437], ["Bi", "2e", 0.6737, 0.25, 0.6652], ["Se", "2e", 0.0888, 0.25, 0.3798], ["Se", "2e", 0.5811, 0.25, 0.3421], ["Se", "2e", 0.7416, 0.25, 0.0039]], "relaxed_in": "r²SCAN+rVV10", "starting_structure": "a calculated one from the Alexandria database"}, "values": {"filled_shells": {"Ag 4d": {"electrons_per_atom": 9.8, "centre_eV": -3.9, "lower_mark_eV": -4.9, "upper_mark_eV": -2.0}, "Bi 6s": {"electrons_per_atom": 2.0, "centre_eV": -10.48, "lower_mark_eV": -13.8, "upper_mark_eV": -3.5}, "Bi 6p": {"electrons_per_atom": 2.3, "centre_eV": null, "lower_mark_eV": null, "upper_mark_eV": -2.1}, "Se 4p": {"electrons_per_atom": 4.9, "centre_eV": -2.42, "lower_mark_eV": -4.7, "upper_mark_eV": -0.7}}, "shares_within_0.3_eV_of_the_valence_band_top_percent": {"Se 4p": 75, "Ag 4d": 18, "Ca 3d": 5, "the rest": 2}, "shares_within_0.3_eV_of_the_conduction_band_bottom_percent": {"Bi 6p": 55, "Se 4p": 19, "Ca 3d": 4, "Ag 4d": 1, "the rest": 21}, "shares_of_the_highest_filled_state_percent": {"Se 4p": 75, "Ag 4d": 18, "Ca 3d": 6, "the rest": 1}, "shares_of_the_lowest_empty_state_percent": {"Bi 6p": 56, "Se 4p": 14, "Ca 3d": 3, "Ag 4d": 1, "the rest": 26}}, "ground_state": {"method": "r²SCAN+rVV10", "program": "our DFT code", "energy_above_hull_meV_per_atom": 80, "magnetic_order": "none"}, "notes_on_the_results": {"notes": ["Part of Bi 6p lies far down, among the s bands, which pull its lower mark down to −11.2 eV, and can pull its centre too, which comes out at −4.40 eV, so neither is given as a value."]}, "run_times": {"this_property": ["Our DFT code, r²SCAN+rVV10 single point with density of states, 2 runs (12 atoms, 54 k-points, 686-point k-mesh for the density of states): 40 to 42 s each on 16 vCPUs (AMD EPYC).", "Of these, the runs added for the analysis of the shells (methods run: r²SCAN+rVV10) used 11 vCPU-minutes.", "Of these, the runs added for the analysis of the band edges (methods run: r²SCAN+rVV10) used 11 vCPU-minutes.", "A calculation may also rest on runs that weren't added for it."]}}